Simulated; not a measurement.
{"series": "Responses to fields and strains: AlN with 2 Ga on cation sites and 2 X on cation sites, in a cell of 48 formula units, stress-free", "what_changes": "the element X", "about": "These values are gathered from the members' own records, and the series may have further members that aren't given here. A pair of members is compared in the methods that have both. The methods disagree on it if two put it in opposite orders, each by more than any stated margin, and it's otherwise too close to tell if one is within that margin. Signs are counted likewise. A percentage is null where the mean size is within the margin. Agreement between methods doesn't show that they're right.", "quantities": [{"quantity": "the wurtzite phase's static permittivity along c", "methods_and_checks": ["DFT, for one domain at 0 K, from structures that the learned potential PET-MAD proposed. Each functional has its own relaxations. Against measurements, the static permittivity of stress-free cells in r²SCAN+rVV10 had errors of −35 to +15% (9 values) in AlN and its alloys."], "members": [{"member": "Y", "r²SCAN+rVV10": 9.66, "r²SCAN": 9.69, "PBEsol": 10.33, "LDA": 10.06, "HSE06": 9.65}, {"member": "La", "r²SCAN+rVV10": 10.23, "r²SCAN": 10.25, "PBEsol": 10.93, "LDA": 10.66, "HSE06": 10.13}, {"member": "Lu", "r²SCAN+rVV10": 9.51, "r²SCAN": 9.54, "PBEsol": 10.17, "LDA": 9.9, "HSE06": 9.51}, {"member": "Gd", "r²SCAN+rVV10": 9.69, "r²SCAN": 9.72, "PBEsol": 10.35, "LDA": 10.08, "HSE06": 9.67}], "agreement": {"margin": 0.05, "all methods": {"on_each_member's_sign": {"agree": 4, "disagree": 0}, "on_each_pair's_order": {"agree": 5, "disagree": 0, "too_close_to_tell": 1}}, "r²SCAN against r²SCAN+rVV10": {"on_each_member's_sign": {"agree": 4, "disagree": 0}, "on_each_pair's_order": {"agree": 5, "disagree": 0, "too_close_to_tell": 1}, "mean_difference": 0.0275, "mean_absolute_difference_as_percent_of_the_mean_size": 0.3, "mean_absolute_difference_in_changes_between_members_as_percent_of_their_mean_size": 1.4}, "PBEsol against r²SCAN+rVV10": {"on_each_member's_sign": {"agree": 4, "disagree": 0}, "on_each_pair's_order": {"agree": 5, "disagree": 0, "too_close_to_tell": 1}, "mean_difference": 0.672, "mean_absolute_difference_as_percent_of_the_mean_size": 6.9, "mean_absolute_difference_in_changes_between_members_as_percent_of_their_mean_size": 5.9}, "LDA against r²SCAN+rVV10": {"on_each_member's_sign": {"agree": 4, "disagree": 0}, "on_each_pair's_order": {"agree": 5, "disagree": 0, "too_close_to_tell": 1}, "mean_difference": 0.403, "mean_absolute_difference_as_percent_of_the_mean_size": 4.1, "mean_absolute_difference_in_changes_between_members_as_percent_of_their_mean_size": 5.9}, "HSE06 against r²SCAN+rVV10": {"on_each_member's_sign": {"agree": 4, "disagree": 0}, "on_each_pair's_order": {"agree": 5, "disagree": 0, "too_close_to_tell": 1}, "mean_difference": -0.0325, "mean_absolute_difference_as_percent_of_the_mean_size": 0.3, "mean_absolute_difference_in_changes_between_members_as_percent_of_their_mean_size": 14.2}}}, {"quantity": "the wurtzite phase's e33, in C/m²", "methods_and_checks": ["DFT, for one domain at 0 K, from structures that the learned potential PET-MAD proposed. Each functional has its own relaxations. Against measurements, the constants e of stress-free cells in r²SCAN+rVV10 had errors of −13 to +24% (14 values) in AlN and its alloys."], "members": [{"member": "Y", "r²SCAN+rVV10": 1.55, "r²SCAN": 1.5, "PBEsol": 1.62, "LDA": 1.69, "HSE06": 1.57}, {"member": "La", "r²SCAN+rVV10": 1.49, "r²SCAN": 1.44, "PBEsol": 1.57, "LDA": 1.64, "HSE06": 1.5}, {"member": "Lu", "r²SCAN+rVV10": 1.54, "r²SCAN": 1.49, "PBEsol": 1.6, "LDA": 1.66, "HSE06": 1.56}, {"member": "Gd", "r²SCAN+rVV10": 1.5, "r²SCAN": 1.45, "PBEsol": 1.57, "LDA": 1.64, "HSE06": 1.52}], "agreement": {"margin": 0.015, "all methods": {"on_each_member's_sign": {"agree": 4, "disagree": 0}, "on_each_pair's_order": {"agree": 4, "disagree": 0, "too_close_to_tell": 2}}, "r²SCAN against r²SCAN+rVV10": {"on_each_member's_sign": {"agree": 4, "disagree": 0}, "on_each_pair's_order": {"agree": 4, "disagree": 0, "too_close_to_tell": 2}, "mean_difference": -0.05, "mean_absolute_difference_as_percent_of_the_mean_size": 3.3, "mean_absolute_difference_in_changes_between_members_as_percent_of_their_mean_size": 0.0}, "PBEsol against r²SCAN+rVV10": {"on_each_member's_sign": {"agree": 4, "disagree": 0}, "on_each_pair's_order": {"agree": 4, "disagree": 0, "too_close_to_tell": 2}, "mean_difference": 0.07, "mean_absolute_difference_as_percent_of_the_mean_size": 4.6, "mean_absolute_difference_in_changes_between_members_as_percent_of_their_mean_size": 27.3}, "LDA against r²SCAN+rVV10": {"on_each_member's_sign": {"agree": 4, "disagree": 0}, "on_each_pair's_order": {"agree": 4, "disagree": 0, "too_close_to_tell": 2}, "mean_difference": 0.137, "mean_absolute_difference_as_percent_of_the_mean_size": 9.0, "mean_absolute_difference_in_changes_between_members_as_percent_of_their_mean_size": 40.9}, "HSE06 against r²SCAN+rVV10": {"on_each_member's_sign": {"agree": 4, "disagree": 0}, "on_each_pair's_order": {"agree": 4, "disagree": 0, "too_close_to_tell": 2}, "mean_difference": 0.0175, "mean_absolute_difference_as_percent_of_the_mean_size": 1.2, "mean_absolute_difference_in_changes_between_members_as_percent_of_their_mean_size": 13.6}}}, {"quantity": "the wurtzite phase's d33 with its plane clamped, in pm/V", "methods_and_checks": ["DFT, for one domain at 0 K, from structures that the learned potential PET-MAD proposed. Each functional has its own relaxations. Against measurements, the constants d of stress-free cells in r²SCAN+rVV10 had errors of −22 to +28% (9 values) in AlN and its alloys."], "members": [{"member": "Y", "r²SCAN+rVV10": 4.32, "r²SCAN": 4.19, "PBEsol": 4.92, "LDA": 4.89, "HSE06": 4.44}, {"member": "La", "r²SCAN+rVV10": 4.1, "r²SCAN": 3.97, "PBEsol": 4.7, "LDA": 4.68, "HSE06": 4.16}, {"member": "Lu", "r²SCAN+rVV10": 4.26, "r²SCAN": 4.14, "PBEsol": 4.83, "LDA": 4.78, "HSE06": 4.39}, {"member": "Gd", "r²SCAN+rVV10": 4.15, "r²SCAN": 4.03, "PBEsol": 4.74, "LDA": 4.7, "HSE06": 4.26}], "agreement": {"margin": 0.05, "all methods": {"on_each_member's_sign": {"agree": 4, "disagree": 0}, "on_each_pair's_order": {"agree": 4, "disagree": 0, "too_close_to_tell": 2}}, "r²SCAN against r²SCAN+rVV10": {"on_each_member's_sign": {"agree": 4, "disagree": 0}, "on_each_pair's_order": {"agree": 4, "disagree": 0, "too_close_to_tell": 2}, "mean_difference": -0.125, "mean_absolute_difference_as_percent_of_the_mean_size": 3.0, "mean_absolute_difference_in_changes_between_members_as_percent_of_their_mean_size": 5.2}, "PBEsol against r²SCAN+rVV10": {"on_each_member's_sign": {"agree": 4, "disagree": 0}, "on_each_pair's_order": {"agree": 5, "disagree": 0, "too_close_to_tell": 1}, "mean_difference": 0.59, "mean_absolute_difference_as_percent_of_the_mean_size": 14.0, "mean_absolute_difference_in_changes_between_members_as_percent_of_their_mean_size": 13.0}, "LDA against r²SCAN+rVV10": {"on_each_member's_sign": {"agree": 4, "disagree": 0}, "on_each_pair's_order": {"agree": 5, "disagree": 0, "too_close_to_tell": 1}, "mean_difference": 0.555, "mean_absolute_difference_as_percent_of_the_mean_size": 13.2, "mean_absolute_difference_in_changes_between_members_as_percent_of_their_mean_size": 26.0}, "HSE06 against r²SCAN+rVV10": {"on_each_member's_sign": {"agree": 4, "disagree": 0}, "on_each_pair's_order": {"agree": 4, "disagree": 0, "too_close_to_tell": 2}, "mean_difference": 0.105, "mean_absolute_difference_as_percent_of_the_mean_size": 2.5, "mean_absolute_difference_in_changes_between_members_as_percent_of_their_mean_size": 28.6}}}, {"quantity": "the wurtzite phase's thickness coupling kt², in %", "methods_and_checks": ["DFT, for one domain at 0 K, from structures that the learned potential PET-MAD proposed. Each functional has its own relaxations. Against measurements, the coupling of stress-free cells in r²SCAN+rVV10 had errors of −4 to +94% (7 values) in AlN and its alloys."], "members": [{"member": "Y", "r²SCAN+rVV10": 7.2, "r²SCAN": 6.8, "PBEsol": 8.0, "LDA": 8.5, "HSE06": 7.6}, {"member": "La", "r²SCAN+rVV10": 6.3, "r²SCAN": 5.9, "PBEsol": 7.1, "LDA": 7.5, "HSE06": 6.5}, {"member": "Lu", "r²SCAN+rVV10": 7.2, "r²SCAN": 6.8, "PBEsol": 7.9, "LDA": 8.3, "HSE06": 7.5}, {"member": "Gd", "r²SCAN+rVV10": 6.8, "r²SCAN": 6.4, "PBEsol": 7.5, "LDA": 7.9, "HSE06": 7.1}], "agreement": {"margin": 0.15, "all methods": {"on_each_member's_sign": {"agree": 4, "disagree": 0}, "on_each_pair's_order": {"agree": 5, "disagree": 0, "too_close_to_tell": 1}}, "r²SCAN against r²SCAN+rVV10": {"on_each_member's_sign": {"agree": 4, "disagree": 0}, "on_each_pair's_order": {"agree": 5, "disagree": 0, "too_close_to_tell": 1}, "mean_difference": -0.4, "mean_absolute_difference_as_percent_of_the_mean_size": 5.8, "mean_absolute_difference_in_changes_between_members_as_percent_of_their_mean_size": 0.0}, "PBEsol against r²SCAN+rVV10": {"on_each_member's_sign": {"agree": 4, "disagree": 0}, "on_each_pair's_order": {"agree": 5, "disagree": 0, "too_close_to_tell": 1}, "mean_difference": 0.75, "mean_absolute_difference_as_percent_of_the_mean_size": 10.9, "mean_absolute_difference_in_changes_between_members_as_percent_of_their_mean_size": 12.9}, "LDA against r²SCAN+rVV10": {"on_each_member's_sign": {"agree": 4, "disagree": 0}, "on_each_pair's_order": {"agree": 5, "disagree": 0, "too_close_to_tell": 1}, "mean_difference": 1.18, "mean_absolute_difference_as_percent_of_the_mean_size": 17.1, "mean_absolute_difference_in_changes_between_members_as_percent_of_their_mean_size": 22.6}, "HSE06 against r²SCAN+rVV10": {"on_each_member's_sign": {"agree": 4, "disagree": 0}, "on_each_pair's_order": {"agree": 5, "disagree": 0, "too_close_to_tell": 1}, "mean_difference": 0.3, "mean_absolute_difference_as_percent_of_the_mean_size": 4.4, "mean_absolute_difference_in_changes_between_members_as_percent_of_their_mean_size": 19.4}}}, {"quantity": "the wurtzite phase's C33, in GPa", "methods_and_checks": ["DFT, for one domain at 0 K, from structures that the learned potential PET-MAD proposed. Each functional has its own relaxations. Against measurements, the stiffness of stress-free cells in r²SCAN+rVV10 had errors of −16 to +14% (19 values) in AlN and its alloys."], "members": [{"member": "Y", "r²SCAN+rVV10": 358.0, "r²SCAN": 358.0, "PBEsol": 329.0, "LDA": 345.0, "HSE06": 354.0}, {"member": "La", "r²SCAN+rVV10": 362.0, "r²SCAN": 361.0, "PBEsol": 334.0, "LDA": 350.0, "HSE06": 359.0}, {"member": "Lu", "r²SCAN+rVV10": 360.0, "r²SCAN": 360.0, "PBEsol": 332.0, "LDA": 348.0, "HSE06": 356.0}, {"member": "Gd", "r²SCAN+rVV10": 361.0, "r²SCAN": 360.0, "PBEsol": 332.0, "LDA": 348.0, "HSE06": 357.0}], "agreement": {"margin": 1.5, "all methods": {"on_each_member's_sign": {"agree": 4, "disagree": 0}, "on_each_pair's_order": {"agree": 3, "disagree": 0, "too_close_to_tell": 3}}, "r²SCAN against r²SCAN+rVV10": {"on_each_member's_sign": {"agree": 4, "disagree": 0}, "on_each_pair's_order": {"agree": 3, "disagree": 0, "too_close_to_tell": 3}, "mean_difference": -0.5, "mean_absolute_difference_as_percent_of_the_mean_size": 0.1, "mean_absolute_difference_in_changes_between_members_as_percent_of_their_mean_size": 30.8}, "PBEsol against r²SCAN+rVV10": {"on_each_member's_sign": {"agree": 4, "disagree": 0}, "on_each_pair's_order": {"agree": 4, "disagree": 0, "too_close_to_tell": 2}, "mean_difference": -28.5, "mean_absolute_difference_as_percent_of_the_mean_size": 7.9, "mean_absolute_difference_in_changes_between_members_as_percent_of_their_mean_size": 30.8}, "LDA against r²SCAN+rVV10": {"on_each_member's_sign": {"agree": 4, "disagree": 0}, "on_each_pair's_order": {"agree": 4, "disagree": 0, "too_close_to_tell": 2}, "mean_difference": -12.5, "mean_absolute_difference_as_percent_of_the_mean_size": 3.5, "mean_absolute_difference_in_changes_between_members_as_percent_of_their_mean_size": 30.8}, "HSE06 against r²SCAN+rVV10": {"on_each_member's_sign": {"agree": 4, "disagree": 0}, "on_each_pair's_order": {"agree": 4, "disagree": 0, "too_close_to_tell": 2}, "mean_difference": -3.75, "mean_absolute_difference_as_percent_of_the_mean_size": 1.0, "mean_absolute_difference_in_changes_between_members_as_percent_of_their_mean_size": 23.1}}}]}